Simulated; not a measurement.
{"formula": "C16H15N3O6", "space_group": "P1", "property": "effective masses", "method": {"name": "r²SCAN+rVV10 without spin–orbit coupling or phonons, as the bare bands' conductivity masses, averaged over each edge's carriers at 300 K", "program": "The DFT code and BoltzTraP2 26.3.1"}, "notes": ["A carrier's mass is the harmonic mean over directions.", "The distance to the next band is the least at one k-point, among the states within 0.1 eV of the edge.", "A density-of-states mass gives the effective density of states at 300 K, and can lie under the conductivity mass where a band isn't parabolic.", "Values are capped at 50 mₑ. A heavier mass is only rough, and the interpolation's noise can make it far too light.", "Coordinates of k are in the reciprocal axes of the conventional cell."], "caution": "Some of these results are doubtful; see the notes after them.", "values": {"electron_mass_mₑ": 11, "electron_masses_by_direction_mₑ": {"at 4° from a": 4.1, "at 8° from the normal to the ac plane": 36, "normal to the ab plane": "over 50"}, "electron_density_of_states_mass_mₑ": 9.6, "effective_density_of_conduction_states_at_300_K_per_cm3": 7.5e+20, "conduction_bottom_at": "zone-boundary point k = (0.5, 0, 0.5)", "distance_to_the_next_conduction_band_eV": 0.31, "hole_mass_mₑ": 17, "hole_masses_by_direction_mₑ": {"at 11° from a": 8.8, "at 10° from [1−1−1]": 26, "at 23° from [1−11]": 41}, "hole_density_of_states_mass_mₑ": 9.9, "effective_density_of_valence_states_at_300_K_per_cm3": 7.8e+20, "valence_top_at": "zone-boundary point k = (0, 0.5, 0)", "distance_to_the_next_valence_band_eV": 0.54}, "structure": {"cell": {"a": 4.638, "b": 7.862, "c": 9.889, "alpha": 81.68, "beta": 82.4, "gamma": 75.78}, "sites": [["C", "1a", 0, 0, 0], ["C", "1a", -0.0025, 0.7319, 0.1658], ["C", "1a", 0.0846, 0.8967, 0.1216], ["C", "1a", 0.4848, 0.851, 0.7382], ["C", "1a", 0.501, 0.1203, 0.5812], ["C", "1a", 0.5193, 0.5665, 0.8857], ["C", "1a", 0.5882, 0.7309, 0.8597], ["C", "1a", 0.6154, 0.4529, 0.0009], ["C", "1a", 0.7336, 0.0621, 0.4626], ["C", "1a", 0.7575, 0.0616, 0.7896], ["C", "1a", 0.7513, 0.7839, 0.9501], ["C", "1a", 0.7712, 0.5038, 0.0922], ["C", "1a", 0.8331, 0.9484, 0.9164], ["C", "1a", 0.8372, 0.6719, 0.0715], ["C", "1a", 0.9575, 0.5027, 0.3735], ["C", "1a", 0.9778, 0.5291, 0.5209], ["H", "1a", 0.0686, 0.1232, 0.9715], ["H", "1a", 0.0998, 0.3749, 0.3498], ["H", "1a", 0.1975, 0.6978, 0.3349], ["H", "1a", 0.2666, 0.6382, 0.5878], ["H", "1a", 0.2814, 0.1094, 0.5622], ["H", "1a", 0.3956, 0.5267, 0.815], ["H", "1a", 0.4924, 0.2559, 0.5958], ["H", "1a", 0.5396, 0.141, 0.2923], ["H", "1a", 0.5669, 0.3232, 0.0202], ["H", "1a", 0.7362, 0.9266, 0.4472], ["H", "1a", 0.7272, 0.505, 0.3603], ["H", "1a", 0.8137, 0.649, 0.5464], ["H", "1a", 0.8442, 0.4087, 0.1782], ["H", "1a", 0.955, 0.0632, 0.4879], ["H", "1a", 0.923, 0.4169, 0.5896], ["O", "1a", 0.2729, 0.5446, 0.5322], ["O", "1a", 0.305, 0.1147, 0.1588], ["O", "1a", 0.3197, 0.817, 0.663], ["O", "1a", 0.3559, 0.8801, 0.3055], ["O", "1a", 0.6788, 0.1783, 0.3406], ["O", "1a", 0.8417, 0.1984, 0.7537], ["N", "1a", 0.0628, 0.6454, 0.287], ["N", "1a", 0.2541, 0.9666, 0.199], ["N", "1a", 0.5782, 0.0075, 0.7089]], "relaxed_in": "r²SCAN+rVV10", "starting_structure": "a measured one from the Crystallography Open Database"}, "ground_state": {"method": "r²SCAN+rVV10", "program": "dft", "energy_above_hull_meV_per_atom": 278, "magnetic_order": "none"}, "notes_on_the_results": {"notes": ["Electrons, whose edge lies at the zone-boundary point k = (0.5, 0, 0.5): 4.10 mₑ at 4° from a, 35.7 at 8° from the normal to the ac plane and 1200 normal to the ab plane, with a harmonic mean of 11.0. Their density-of-states mass, with all bands and valleys, is 9.63 mₑ. At the edge's own wavevector, the next band lies 0.31 eV higher. Among the states within 0.1 eV of the edge, that vertical distance is no smaller.", "HSE06 puts the conduction bottom at zone-boundary point k = (0.5, 0, 0), so the electrons' masses may differ from these.", "The remaining notes are on the crystal's structure and ground state.", "In our tests on crystals of molecules, so narrow a gap in r²SCAN+rVV10 was typically 25 to 40% narrower than HSE06's, which may itself be too narrow."], "on_the_method": {"known_error": "We have no test on crystals of molecules or on bands as narrow as its electrons' and holes', whose masses depend strongly on the functional, and whose real carriers often hop as small polarons."}}, "run_times": {"this_property": ["r²SCAN+rVV10 single point with band energies, 4 runs (40 atoms, 30 k-points): from 24 s (bands at 91 k-points) to 40 s (bands at 320 k-points) on 16 vCPUs (AMD EPYC), summing to 2.2 min.", "BoltzTraP2, band interpolation and Boltzmann transport (40 atoms, 3 bands, 317 irreducible k-points): 3 s on 4 vCPUs (Intel Xeon).", "Together these used 36 vCPU-minutes."]}}